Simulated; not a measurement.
{"material": "amorphous Ge₅₀Si₈Se₄₂", "nominal_atomic_percent": {"Ge": 50.0, "Se": 42.0, "Si": 8.0}, "how_its_cells_were_made": "A learned potential (a NEP) cooled 6 melts of about 100 atoms (starting temperature 1200 K) at 0.7 K/ps, under 0.3 GPa, and another, PET-MAD, annealed them. VASP, in r²SCAN+rVV10 without spin, then relaxed each glass's atoms and volume at 0 K. The melts were cooled under a load, which was chosen to bring six trial glasses near their measured densities. So fast a quench leaves more disorder than a real glass has, and the composition may really crystallise or unmix.", "cell": "Number 6 of 6. One cell's values scatter about the glass's.", "atoms_in_the_cell": {"Ge": 50, "Se": 42, "Si": 8}, "structure": {"method": "A learned potential's quench, last relaxed in r²SCAN+rVV10 by our DFT code.", "cubic_cell_side_angstrom": 13.682, "positions_angstrom": {"Ge": [[4.24, 5.6, 7.0], [7.62, 3.89, 7.13], [1.55, 0.29, 7.49], [6.6, 9.7, 6.03], [2.37, 8.75, 6.58], [5.96, 10.76, 10.75], [0.99, 1.82, 9.3], [10.75, 0.12, 3.23], [4.02, 0.34, 7.12], [1.09, 3.33, 0.31], [10.25, 1.3, 7.27], [10.9, 11.28, 3.22], [12.31, 4.91, 3.33], [12.64, 13.17, 11.74], [8.86, 6.33, 10.17], [4.83, 1.43, 9.34], [9.73, 11.04, 12.2], [12.21, 0.85, 1.33], [10.88, 0.88, 12.79], [3.9, 11.13, 9.33], [8.85, 1.79, 3.24], [7.59, 9.83, 12.41], [11.55, 9.97, 13.44], [0.68, 13.14, 1.52], [4.93, 1.07, 4.85], [7.2, 4.44, 10.84], [2.42, 5.41, 9.07], [6.37, 2.02, 2.96], [0.32, 11.98, 8.2], [4.76, 11.63, 7.03], [12.73, 11.39, 6.14], [1.78, 8.68, 2.74], [4.82, 12.14, 12.42], [2.67, 5.36, 0.3], [10.87, 3.11, 8.79], [10.05, 2.7, 11.14], [0.5, 7.72, 12.31], [3.86, 5.4, 2.62], [2.85, 5.53, 4.88], [13.45, 11.57, 13.39], [1.61, 10.39, 9.7], [9.8, 10.16, 5.11], [2.4, 6.22, 11.5], [11.64, 7.7, 12.35], [11.54, 13.58, 5.65], [3.44, 10.33, 13.41], [8.62, 10.91, 8.54], [13.25, 3.32, 5.77], [6.16, 4.51, 3.26], [1.29, 10.06, 12.2]], "Se": [[5.84, 4.1, 8.71], [11.1, 5.84, 1.35], [5.86, 12.6, 3.93], [7.75, 2.12, 10.99], [11.29, 8.43, 9.97], [8.52, 11.85, 6.31], [2.65, 10.92, 5.76], [4.31, 7.73, 11.02], [5.47, 0.13, 0.3], [7.44, 8.89, 8.33], [4.55, 8.03, 7.17], [0.83, 6.89, 1.06], [1.95, 1.12, 13.34], [8.74, 2.73, 0.95], [13.67, 5.5, 8.8], [1.15, 7.34, 4.93], [9.67, 4.98, 7.77], [8.98, 13.11, 13.14], [13.43, 2.81, 2.29], [7.91, 1.58, 6.64], [0.97, 8.42, 8.47], [13.28, 3.45, 12.13], [11.49, 9.44, 6.61], [2.02, 3.49, 5.72], [13.28, 11.16, 3.75], [3.13, 1.06, 3.15], [5.61, 4.66, 12.73], [3.03, 11.28, 1.93], [10.28, 5.02, 11.76], [4.28, 7.88, 2.76], [6.6, 5.4, 5.54], [10.0, 3.88, 4.11], [7.53, 6.08, 2.1], [2.91, 3.06, 10.0], [10.53, 9.43, 1.83], [10.2, 0.01, 9.29], [6.75, 9.99, 1.0], [3.32, 13.13, 10.68], [7.12, 12.47, 9.57], [7.9, 7.46, 12.46], [8.39, 8.46, 4.52], [0.11, 0.89, 5.52]], "Si": [[0.41, 1.33, 11.57], [10.57, 10.58, 9.94], [13.18, 3.38, 8.23], [5.63, 6.95, 12.7], [9.32, 4.68, 2.0], [4.96, 8.61, 0.61], [12.05, 12.35, 9.58], [4.44, 13.1, 2.23]]}}, "density": {"method": "The volume that VASP's r²SCAN+rVV10 gave after the learned potential's quench.", "known_error": "It was about 4% under the measured density in 32 chalcogenide glasses and films.", "g_per_cm3": 4.65}, "thermal_conductivity": {"method": "Calculated by the harmonic theory of Allen and Feldman, in r²SCAN+rVV10 without spin, by our plane-wave PAW DFT code. That relaxed the cell's atoms again at its volume, to 0.003 eV/Å, and found its force constants by perturbation theory, at 300 eV and Γ. They were interpolated to 4×4×4 wavevectors. The long-ranged forces of the Born charges are left out in this cell, and the levels there are smeared by 0.05 eV. A mode's diffusivity sums its couplings to the others by the heat flux, and we gave that sum's delta function a Gaussian's standard deviation of 0.47 meV, which is four spacings of the lower half of the modes. The modes have Bose–Einstein statistics, and the structure is frozen at every temperature. Anharmonicity, the long free paths of sound waves, any electrons' heat and a film's interfaces are left out.", "known_error": "It usually reads low, and it failed its check on changes. For about 35 chalcogenide glasses and films at room temperature, it gave a median of about 0.75 of the measured value, and 0.6 to 1.15 for eight in ten. Most bulk selenides read about 0.7, as did Ge₂Sb₂Te₅, the best-measured film, while one laboratory's films and two Te-rich glasses mostly read high. It followed the changes among bulk Ge–Ga–Se glasses, but among like tellurides it did worse than assuming none. Other temperatures are unchecked, and many such glasses soften or crystallise below 600 K.", "at_300_k_w_per_m_k": 0.219, "along_x_y_and_z_at_300_k_w_per_m_k": [0.236, 0.196, 0.226], "by_temperature_w_per_m_k": {"100 K": 0.19, "150 K": 0.206, "200 K": 0.214, "250 K": 0.217, "300 K": 0.219, "400 K": 0.221, "500 K": 0.223, "600 K": 0.223}, "notes_on_the_results": {"cautions": ["Its response to a field was very uneven, or off by over 10% by the program's estimate, so it was run again without the field."]}}, "run_times": ["r²SCAN+rVV10 relaxation, perturbation theory with a field and Allen–Feldman sums in our DFT code (100 atoms): 862 s on 16 vCPUs (AMD EPYC).", "r²SCAN+rVV10 relaxation, perturbation theory and Allen–Feldman sums in our DFT code (100 atoms): 768 s on 16 vCPUs (AMD EPYC)."]}